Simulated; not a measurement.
{"formula": "CdSiAsP", "space_group": "I-42d", "property": "random alloy", "of": {"alloy": "CdSi(As1-xPx)2", "x": 0.5}, "method": {"name": "r²SCAN on a special quasirandom cell of 112 atoms, at 0 K and without the entropy of mixing; the gap is HSE06's without spin–orbit coupling, self-consistent on one k-point, plus what a dense mesh adds in the end members, and with degenerate band edges averaged", "program": "The DFT code, and icet 4.0 for the arrangement", "known_error": "In our tests on 14 alloys of tetrahedral semiconductors, the gap (with spin–orbit coupling, where that was calculated) was on average 0.2 eV narrower than the measured one (mostly at low temperature); outside the nitrides the bowing was on average 0.1 eV off, and usually too small; and six alloys' interaction parameters lay on average 0.03 eV from those fitted to phase diagrams, usually above."}, "notes": ["The distances are means over each shared site's 4 nearest atoms."], "structure": {"cell": {"a": 5.805, "c": 10.702}, "sites": [["Cd", "4a", 0, 0, 0], ["Si", "4b", 0, 0, 0.5], [{"As": 0.5, "P": 0.5}, "8d", 0.2933, 0.25, 0.125]], "relaxed_in": "r²SCAN", "starting_structure": "one between the relaxed CdSiAs2 and CdSiP2, both begun in the structure of CdSiAs2, which is a calculated one from the Materials Project"}, "values": {"band_gap_eV": 1.83, "band_gap_with_spin_orbit_eV": 1.81, "gap_type": "direct", "valence_top_at": "Γ", "conduction_bottom_at": "Γ", "bowing_at_this_x_eV": 0.25, "end_members_gaps_in_this_structure_eV": {"CdSiAs2": 1.43, "CdSiP2": 2.01}, "mixing_energy_meV_per_atom": 5.3, "interaction_parameter_eV_per_shared_site": 0.043, "formation_energy_eV_per_atom": -0.242, "density_g_per_cm3": 4.54, "volume_Å3_per_atom": 22.54, "volume_above_vegards_law_percent": -0.1, "mean_nearest_neighbour_distances_Å": {"Cd–As": 2.64, "Cd–P": 2.58, "Si–As": 2.35, "Si–P": 2.27}}, "ground_state": {"method": "r²SCAN", "program": "dft", "energy_above_hull_meV_per_atom": 5}, "notes_on_the_results": {"notes": ["The gap with spin–orbit coupling is HSE06's, less the 0.02 eV that the coupling takes from r²SCAN's gap in this cell.", "Two conduction states at Γ cross in this series. One is zinc blende's s-like state, which is the lower of the two in CdSiAs2. The cations' order folds the other to Γ from zinc blende's zone boundary, and it's the lower in CdSiP2, whose least gap needn't be at Γ. This cell's edge is the folded one, by an unfolding of its semilocal levels onto zinc blende, with the shift that HSE06 gives them in the end members. So its gap at Γ is direct only by folding, and probably absorbs light weakly. The bowing is taken between the end members' HSE06 gaps to that same state, which are 1.77 eV in CdSiAs2 and 2.01 in CdSiP2.", "The structure is the supercell's average, in CdSiAs2's symmetry, and the atoms lie up to 0.14 Å from its sites. A learned potential took the relaxation's first steps, and DFT finished it.", "The formation energy is relative to hcp Cd, diamond Si, black P (measured enthalpies usually start from red P or else from white P, which lies higher) and black As (not its usual form)."]}, "run_times": {"this_property": ["r²SCAN single point, 2 runs (8 atoms): 17 s (200 k-points) and 18 s (75 k-points, spin-polarised) on 4 vCPUs (Intel Xeon).", "r²SCAN relaxation (8 atoms, 75 k-points, 5 steps): 21 s on 4 vCPUs (Intel Xeon).", "r²SCAN single point with band energies, 2 runs (8 atoms, 75 k-points): 10 s (bands at 14 k-points) and 20 s (bands at 49 k-points) on 4 vCPUs (Intel Xeon).", "The learned potential PET-MAD, first guess at the structure, which DFT may not use (8 atoms): 14 s on 4 vCPUs (Intel Xeon).", "r²SCAN single point, 4 runs (8 atoms): from 8 s (245 k-points) to 20 s (112 k-points) on 4 vCPUs (AMD EPYC), summing to 53 s.", "r²SCAN relaxation (8 atoms, 75 k-points, 4 steps): 9 s on 4 vCPUs (AMD EPYC).", "r²SCAN relaxation (112 atoms, 2×2×2 k-mesh, 5 steps): 1.9 min on 16 vCPUs (AMD EPYC).", "r²SCAN single point with band energies, 4 runs (8 atoms): from 7 s (14 k-points, bands at 4 k-points) to 11 s (75 k-points, bands at 11 k-points) on 4 vCPUs (AMD EPYC), summing to 36 s.", "r²SCAN single point with band energies (112 atoms, 1 k-point, bands at 1 k-point): 28 s on 16 vCPUs (AMD EPYC).", "The learned potential PET-MAD, relaxations of the shaken end members, with the choice of their supercell (112 atoms): 50 s on 4 vCPUs (AMD EPYC).", "HSE06 single point with band energies, 4 runs (8 atoms, bands at 4 k-points): from 15 s to 30 s (both of those: 75 k-points) on 16 vCPUs (AMD EPYC), summing to 81 s.", "icet and the learned potential PET-MAD, search for a special quasirandom structure, and its relaxation to start DFT from (112 atoms): 61 s on 4 vCPUs (AMD EPYC).", "r²SCAN+SOC single point with band energies, 2 runs (8 atoms, 14 k-points, bands at 4 k-points): 16 to 22 s each on 4 vCPUs (AMD EPYC).", "r²SCAN+SOC single point with band energies (112 atoms, 1 k-point, bands at 1 k-point): 2.0 min on 16 vCPUs (AMD EPYC).", "HSE06 single point with unfolded bands (112 atoms, 1 k-point, bands at 1 k-point): 18 min on 32 vCPUs (AMD EPYC).", "HSE06 single point with unfolded bands, 2 runs (8 atoms, 14 k-points, bands at 2 k-points): 67 s to 1.9 min each on 16 vCPUs (Intel Xeon).", "r²SCAN single point with unfolded bands, 3 runs (bands at 2 k-points): from 3 s (8 atoms, 14 k-points) to 5.6 min (112 atoms, 1 k-point) on 16 vCPUs (Intel Xeon), summing to 5.8 min.", "Together these used 14 vCPU-hours.", "Its runs, timed or not, include those on its pure end members."]}}